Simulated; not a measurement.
{"formula": "GaAlAs2", "space_group": "P-4m2", "property": "Pockels effect", "method": {"name": "r²SCAN perturbation theory for χ⁽²⁾, the Raman tensors, the Born charges and the vibrations at Γ, in a clamped cell at 0 K and at low optical frequency", "program": "The DFT code, with our own scripts for combining those by Veithen, Gonze and Ghosez's formula", "known_error": "In our tests on three crystals whose gaps in r²SCAN are under 1.5 eV, CdSe's r was 0.9 times the measured one, GaAs's 1.4 times, and CuCl's had the wrong sign."}, "notes": ["r is in Voigt's notation, with x, y and z along a, b and c. Symmetry gives the entries that aren't listed, and all change sign in the inverted crystal.", "Each largest value is over all polarisations of the light and directions of the field. The field's sense, which isn't given, is the one that makes r positive, and its parts' signs follow that.", "A field E changes the refractive index n by −n³rE/2.", "The remaining notes are on the crystal's structure and ground state.", "The gap in r²SCAN is typically 20 to 30% too narrow, by our tests."], "structure": {"cell": {"a": 4.013, "c": 5.668}, "sites": [["Ga", "1a", 0, 0, 0], ["Al", "1c", 0.5, 0.5, 0.5], ["As", "2g", 0, 0.5, 0.2507]], "relaxed_in": "r²SCAN", "starting_structure": "a calculated one from the Open Quantum Materials Database"}, "values": {"largest_r_pm_per_V": 1.91, "largest_n3r_pm_per_V": 58.0, "largest_n3r_over_the_permittivity_along_the_field_pm_per_V": 4.94, "of_the_largest_r": {"light_polarised": "at θ = 56° from z and φ = 0° from x", "field": "at θ = 53° from z and φ = 0° from x", "electrons_part_pm_per_V": 2.75, "ions_part_pm_per_V": -0.84, "clamped_permittivity_along_the_field": 11.7, "vibrations_that_give_most": [{"frequency_cm-1": 248, "part_pm_per_V": -0.37, "kinetic_energy": "53% on As and 46% on Ga"}, {"frequency_cm-1": 354, "part_pm_per_V": -0.24, "kinetic_energy": "72% on Al and 27% on As"}, {"frequency_cm-1": 252, "part_pm_per_V": -0.17, "kinetic_energy": "71% on Ga and 28% on As"}]}, "r_pm_per_V": {"r13": 1.69, "r51": 1.64}, "electrons_parts_pm_per_V": {"r13": 2.38, "r51": 2.38}, "ions_parts_pm_per_V": {"r13": -0.69, "r51": -0.75}, "refractive_indices_for_light_polarised": {"across c": 3.12, "along c": 3.118}}, "ground_state": {"method": "r²SCAN", "program": "dft", "energy_above_hull_meV_per_atom": 4, "magnetic_order": "none"}, "notes_on_the_results": {"notes": ["The electrons' response keeps r²SCAN's own gap, which is about 1.5 eV on its k-mesh, though a mesh can miss the band edges. The cell is clamped, as above its acoustic resonances, so the part that a piezoelectric strain adds is left out.", "The product n³r is largest for about the same light and field as r.", "The ratio of n³r to the clamped permittivity along the field is largest for about the same light and field as r."]}, "run_times": {"this_property": ["r²SCAN DFPT Raman tensors and χ⁽²⁾ with their ground state (4 atoms, 144 k-points, 1,152-point k-mesh for the density and further k-points of its own for the field's response): 1.8 min on 16 vCPUs (AMD EPYC).", "r²SCAN DFPT Γ-point phonons, permittivity and Born charges with their ground state (4 atoms, 150 k-points, 968-point k-mesh for the density and further k-points of its own for the field's response): 47 s on 4 vCPUs (AMD EPYC).", "Together these used 31 vCPU-minutes."]}}